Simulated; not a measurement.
{"formula": "RhAl8", "space_group": "I4/mmm", "property": "electric field gradients and quadrupole couplings", "method": {"name": "r²SCAN", "program": "dft", "known_error": "In our tests on 74 crystals, 83 quadrupole couplings of various elements lay typically 10% from the measured ones, and within 25% four times in five, though small ones can be far off."}, "notes": ["The gradients are for atoms at rest. Vzz is the tensor's principal value of largest size. A coupling is the size of eQVzz/h, for the isotope's tabulated quadrupole moment Q (Stone, IAEA, INDC(NDS)-0833, 2021). A site's number counts its element's sites in the structure's order."], "caution": "Some of these results are doubtful; see the notes after them.", "values": {"sites": {"Rh": {"Vzz_1e21_V_per_m2": 1.65, "asymmetry": 0.0}, "Al1": {"Vzz_1e21_V_per_m2": -0.11, "asymmetry": 0.14, "Vzz_axis": "at right angles to c", "isotope": "27Al", "quadrupole_coupling_size_MHz": 0.376, "highest_NQR_line_MHz": 0.112}, "Al2": {"Vzz_1e21_V_per_m2": -0.35, "asymmetry": 0.75, "Vzz_axis": "at right angles to c (along its bonds to Al and Rh)", "isotope": "27Al", "quadrupole_coupling_size_MHz": 1.23, "highest_NQR_line_MHz": 0.339}}}, "structure": {"cell": {"a": 8.376, "c": 3.919}, "sites": [["Rh", "2a", 0, 0, 0], ["Al", "8h", 0.3393, 0.3393, 0], ["Al", "8i", 0.3263, 0, 0]], "relaxed_in": "r²SCAN", "starting_structure": "a calculated one from the Alexandria database"}, "ground_state": {"method": "r²SCAN", "program": "dft", "energy_above_hull_meV_per_atom": 89, "magnetic_order": "none"}, "notes_on_the_results": {"notes": ["At Al1, a coarser mesh of k-points changes the gradient by 28%.", "At Al2, a coarser mesh of k-points changes the gradient by 6%.", "By Löwdin's projections, Al1's p orbital along the axis of Vzz holds 0.72 electrons, and the two across it 0.70 each on average; Al2's p orbital along the axis of Vzz holds 0.72 electrons, and the two across it 0.68 each on average. These counts move charge from anions to cations, so they compare only between sites with like neighbours, and to about 0.03 electron. In our tests an imbalance of under 0.2 electron followed the gradient poorly.", "At Rh, a coarser mesh of k-points may change the gradient by up to a quarter, or by 0.04 × 10²¹ V/m² where it is small."]}, "run_times": {"this_property": ["r²SCAN single point with electric field gradients (9 atoms, 3,000 k-points): 11 s on 16 vCPUs (Intel Xeon).", "r²SCAN single point with electric field gradients (9 atoms, 1,440 k-points): 17 s on 4 vCPUs (Intel Xeon).", "r²SCAN single point (9 atoms, 648 k-points): 16 s on 4 vCPUs (Intel Xeon).", "Together these used 5.1 vCPU-minutes."]}}